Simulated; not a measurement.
{"formula": "Zr4Co3Ir", "space_group": "Pmmm", "property": "electric field gradients and quadrupole couplings", "method": {"name": "r²SCAN", "program": "dft", "known_error": "These runs use the DFT code's usual PAW data, as the ground state did."}, "notes": ["The gradients are for atoms at rest. Vzz is the tensor's principal value of largest size. A coupling is the size of eQVzz/h, for the isotope's tabulated quadrupole moment Q (Stone, IAEA, INDC(NDS)-0833, 2021). A site's number counts its element's sites in the structure's order.", "Spin–orbit coupling is left out, which can move the gradients at and beside Ir. In our tests it moved some heavy elements' by next to nothing, and Bi's in Bi₂Se₃ by over half.", "The gradients are those of the magnetic state, whose order, uneven filling of the orbitals or slight distortion can give a site a gradient or an asymmetry that the structure's symmetry forbids. Where it makes a site's atoms differ, the largest is given. An NQR line leaves out the hyperfine field of that order, which would split it.", "The remaining notes are on the crystal's structure and ground state.", "r²SCAN can give a metal moments that are too large, or that the real one lacks, and can choose the wrong order."], "structure": {"cell": {"a": 3.244, "b": 4.567, "c": 9.14}, "sites": [["Zr", "1a", 0, 0, 0], ["Zr", "1c", 0, 0, 0.5], ["Zr", "2r", 0, 0.5, 0.2443], ["Co", "1f", 0.5, 0.5, 0], ["Co", "2s", 0.5, 0, 0.2491], ["Ir", "1h", 0.5, 0.5, 0.5]], "relaxed_in": "r²SCAN", "starting_structure": "a calculated one from the Alexandria database"}, "values": {"sites": {"Zr1": {"Vzz_1e21_V_per_m2": 0.48, "asymmetry": 0.09, "isotope": "91Zr", "quadrupole_coupling_size_MHz": 2.03, "highest_NQR_line_MHz": 0.608}, "Zr2": {"Vzz_1e21_V_per_m2": 3.61, "asymmetry": 0.66, "isotope": "91Zr", "quadrupole_coupling_size_MHz": 15.4, "highest_NQR_line_MHz": 4.3}, "Zr3": {"Vzz_1e21_V_per_m2": 1.85, "asymmetry": 0.76, "isotope": "91Zr", "quadrupole_coupling_size_MHz": 7.87, "highest_NQR_line_MHz": 2.17}, "Co1": {"Vzz_1e21_V_per_m2": -0.48, "asymmetry": 0.67, "isotope": "59Co", "quadrupole_coupling_size_MHz": 4.88, "highest_NQR_line_MHz": 0.996}, "Co2": {"Vzz_1e21_V_per_m2": -1.03, "asymmetry": 0.18, "isotope": "59Co", "quadrupole_coupling_size_MHz": 10.4, "highest_NQR_line_MHz": 2.23}, "Ir": {"Vzz_1e21_V_per_m2": 15.3, "asymmetry": 0.28, "Vzz_axis": "along a", "isotope": "191Ir", "quadrupole_coupling_size_MHz": 303, "highest_NQR_line_MHz": 153}}}, "ground_state": {"method": "r²SCAN", "program": "dft", "energy_above_hull_meV_per_atom": 0, "magnetic_order": "ferromagnetic"}, "notes_on_the_results": {"notes": ["By Löwdin's projections in the DFT code, Ir's d orbitals hold 7.98 electrons, and dxy + dx²−y² − (dxz + dyz)/2 − dz² is −0.03, with z along the axis of Vzz. These counts move charge from anions to cations, so they compare only between sites with like neighbours, and to about 0.03 electron. A positive imbalance makes Vzz more positive, but uneven p orbitals, which aren't counted, often outweigh it.", "The gradient at Ir is less sure than the known error says.", "At Zr1, Zr2, Zr3, Co1 and Co2, a coarser mesh of k-points may change the gradient by up to a quarter, or by 0.04 × 10²¹ V/m² where it is small."]}, "run_times": {"this_property": ["r²SCAN single point with electric field gradients (8 atoms, 2,808 k-points, spin-polarised): 92 s on 16 vCPUs (Intel Xeon).", "r²SCAN single point with electric field gradients on a coarser k-mesh as a check (8 atoms, 1,300 k-points, spin-polarised): 65 s on 16 vCPUs (Intel Xeon).", "r²SCAN single point (8 atoms, 640 k-points, spin-polarised): 49 s on 16 vCPUs (AMD EPYC).", "Together these used 55 vCPU-minutes."]}}